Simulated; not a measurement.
{"series": "Ions by the loss of SMe from Al(SMe)X, in the gas", "what_changes": "the ligand X", "about": "These values are gathered from the members' own records, and the series may have further members that aren't given here. A pair of members is compared in the methods that have both. The methods disagree on it if two put it in opposite orders, each by more than any stated margin, and it's otherwise too close to tell if one is within that margin. Signs are counted likewise. A percentage is null where the mean size is within the margin. Agreement between methods doesn't show that they're right.", "quantities": [{"quantity": "the threshold at 0 K of dissociative attachment, with the electron on what is lost, in eV", "methods_and_checks": ["A threshold is the least energy that an electron has to bring for the parts at rest, with no barrier or resonance calculated, and a negative one means that the step gives out energy. Single points in PySCF, in a triple-zeta basis with diffuse functions (quadruple zeta for CCSD(T)), on ωB97X-D3(BJ) structures, with a shared spin–orbit shift and, unless the value is vertical, zero-point energy. A member may never have been made. Each ion has the lowest form that any start reached. Other isomers weren't searched for, and may lie lower. Thresholds of attachment aren't checked against measurements."], "members": [{"member": "e⁻ + AlH(SMe) → AlH + SMe⁻ (X = H)", "ωB97M-V": 0.43, "PBE0-D3(BJ)": 0.82, "r²SCAN-D4": 0.96, "B2GP-PLYP-D3(BJ)": 0.69, "CCSD(T)": 0.56}, {"member": "e⁻ + AlMe(SMe) → AlMe + SMe⁻ (X = Me)", "ωB97M-V": 0.38, "PBE0-D3(BJ)": 0.75, "r²SCAN-D4": 0.87, "B2GP-PLYP-D3(BJ)": 0.62, "CCSD(T)": 0.48}, {"member": "e⁻ + AlCl(SMe) → AlCl + SMe⁻ (X = Cl)", "ωB97M-V": -0.2, "PBE0-D3(BJ)": 0.2, "r²SCAN-D4": 0.34, "B2GP-PLYP-D3(BJ)": 0.07, "CCSD(T)": -0.05}], "agreement": {"margin": 0.05, "all methods": {"on_each_member's_sign": {"agree": 2, "disagree": 1}, "on_each_pair's_order": {"agree": 2, "disagree": 0, "too_close_to_tell": 1}}, "PBE0-D3(BJ) against ωB97M-V": {"on_each_member's_sign": {"agree": 2, "disagree": 1}, "on_each_pair's_order": {"agree": 2, "disagree": 0, "too_close_to_tell": 1}, "mean_difference": 0.387, "mean_absolute_difference_as_percent_of_the_mean_size": 114.9, "mean_absolute_difference_in_changes_between_members_as_percent_of_their_mean_size": 4.8}, "r²SCAN-D4 against ωB97M-V": {"on_each_member's_sign": {"agree": 2, "disagree": 1}, "on_each_pair's_order": {"agree": 2, "disagree": 0, "too_close_to_tell": 1}, "mean_difference": 0.52, "mean_absolute_difference_as_percent_of_the_mean_size": 154.5, "mean_absolute_difference_in_changes_between_members_as_percent_of_their_mean_size": 7.9}, "B2GP-PLYP-D3(BJ) against ωB97M-V": {"on_each_member's_sign": {"agree": 2, "disagree": 1}, "on_each_pair's_order": {"agree": 2, "disagree": 0, "too_close_to_tell": 1}, "mean_difference": 0.257, "mean_absolute_difference_as_percent_of_the_mean_size": 76.2, "mean_absolute_difference_in_changes_between_members_as_percent_of_their_mean_size": 4.8}, "CCSD(T) against ωB97M-V": {"on_each_member's_sign": {"agree": 2, "disagree": 0, "too_close_to_tell": 1}, "on_each_pair's_order": {"agree": 2, "disagree": 0, "too_close_to_tell": 1}, "mean_difference": 0.127, "mean_absolute_difference_as_percent_of_the_mean_size": 37.6, "mean_absolute_difference_in_changes_between_members_as_percent_of_their_mean_size": 7.9}}}, {"quantity": "the threshold at 0 K of dissociative ionisation, in eV", "methods_and_checks": ["A threshold is the least energy that an electron has to bring for the parts at rest, with no barrier or resonance calculated, and a negative one means that the step gives out energy. Single points in PySCF, in a triple-zeta basis with diffuse functions (quadruple zeta for CCSD(T)), on ωB97X-D3(BJ) structures, with a shared spin–orbit shift and, unless the value is vertical, zero-point energy. A member may never have been made. Each ion has the lowest form that any start reached. Other isomers weren't searched for, and may lie lower. The check that follows covers only the members that are marked as within it. On 16 measured thresholds of dissociative ionisation (of halomethanes, three hydrides and three carbonyls), ωB97M-V is off by a mean of 0.25 eV (2.1%), which passes the limit of 3% that was set beforehand, as do its trends."], "members": [{"member": "e⁻ + AlH(SMe) → AlH⁺ + SMe + 2 e⁻ (X = H)", "ωB97M-V": 10.43, "PBE0-D3(BJ)": 10.64, "r²SCAN-D4": 10.67, "B2GP-PLYP-D3(BJ)": 10.52, "CCSD(T)": 10.65}, {"member": "e⁻ + AlMe(SMe) → AlMe⁺ + SMe + 2 e⁻ (X = Me)", "ωB97M-V": 9.91, "PBE0-D3(BJ)": 10.09, "r²SCAN-D4": 10.13, "B2GP-PLYP-D3(BJ)": 10.02, "CCSD(T)": 10.14}, {"member": "e⁻ + AlCl(SMe) → AlCl⁺ + SMe + 2 e⁻ (X = Cl)", "ωB97M-V": 10.88, "PBE0-D3(BJ)": 11.02, "r²SCAN-D4": 11.01, "B2GP-PLYP-D3(BJ)": 10.93, "CCSD(T)": 11.01}], "agreement": {"margin": 0.05, "all methods": {"on_each_member's_sign": {"agree": 3, "disagree": 0}, "on_each_pair's_order": {"agree": 3, "disagree": 0}}, "PBE0-D3(BJ) against ωB97M-V": {"on_each_member's_sign": {"agree": 3, "disagree": 0}, "on_each_pair's_order": {"agree": 3, "disagree": 0}, "mean_difference": 0.177, "mean_absolute_difference_as_percent_of_the_mean_size": 1.7, "mean_absolute_difference_in_changes_between_members_as_percent_of_their_mean_size": 7.2}, "r²SCAN-D4 against ωB97M-V": {"on_each_member's_sign": {"agree": 3, "disagree": 0}, "on_each_pair's_order": {"agree": 3, "disagree": 0}, "mean_difference": 0.197, "mean_absolute_difference_as_percent_of_the_mean_size": 1.9, "mean_absolute_difference_in_changes_between_members_as_percent_of_their_mean_size": 11.3}, "B2GP-PLYP-D3(BJ) against ωB97M-V": {"on_each_member's_sign": {"agree": 3, "disagree": 0}, "on_each_pair's_order": {"agree": 3, "disagree": 0}, "mean_difference": 0.0833, "mean_absolute_difference_as_percent_of_the_mean_size": 0.8, "mean_absolute_difference_in_changes_between_members_as_percent_of_their_mean_size": 6.2}, "CCSD(T) against ωB97M-V": {"on_each_member's_sign": {"agree": 3, "disagree": 0}, "on_each_pair's_order": {"agree": 3, "disagree": 0}, "mean_difference": 0.193, "mean_absolute_difference_as_percent_of_the_mean_size": 1.9, "mean_absolute_difference_in_changes_between_members_as_percent_of_their_mean_size": 10.3}}}, {"quantity": "the threshold at 0 K of dissociative attachment, with the electron on what remains, in eV", "methods_and_checks": ["A threshold is the least energy that an electron has to bring for the parts at rest, with no barrier or resonance calculated, and a negative one means that the step gives out energy. Single points in PySCF, in a triple-zeta basis with diffuse functions (quadruple zeta for CCSD(T)), on ωB97X-D3(BJ) structures, with a shared spin–orbit shift and, unless the value is vertical, zero-point energy. A member may never have been made. Each ion has the lowest form that any start reached. Other isomers weren't searched for, and may lie lower. Thresholds of attachment aren't checked against measurements."], "members": [{"member": "e⁻ + AlH(SMe) → AlH⁻ + SMe (X = H)", "ωB97M-V": 2.18, "PBE0-D3(BJ)": 2.18, "r²SCAN-D4": 2.24, "B2GP-PLYP-D3(BJ)": 2.3, "CCSD(T)": 2.16}, {"member": "e⁻ + AlCl(SMe) → AlCl⁻ + SMe (X = Cl)", "ωB97M-V": 1.59, "PBE0-D3(BJ)": 1.62, "r²SCAN-D4": 1.71, "B2GP-PLYP-D3(BJ)": 1.7, "CCSD(T)": 1.62}], "agreement": {"margin": 0.05, "all methods": {"on_each_member's_sign": {"agree": 2, "disagree": 0}, "on_each_pair's_order": {"agree": 1, "disagree": 0}}, "PBE0-D3(BJ) against ωB97M-V": {"on_each_member's_sign": {"agree": 2, "disagree": 0}, "on_each_pair's_order": {"agree": 1, "disagree": 0}, "mean_difference": 0.015, "mean_absolute_difference_as_percent_of_the_mean_size": 0.8, "mean_absolute_difference_in_changes_between_members_as_percent_of_their_mean_size": 5.1}, "r²SCAN-D4 against ωB97M-V": {"on_each_member's_sign": {"agree": 2, "disagree": 0}, "on_each_pair's_order": {"agree": 1, "disagree": 0}, "mean_difference": 0.09, "mean_absolute_difference_as_percent_of_the_mean_size": 4.8, "mean_absolute_difference_in_changes_between_members_as_percent_of_their_mean_size": 10.2}, "B2GP-PLYP-D3(BJ) against ωB97M-V": {"on_each_member's_sign": {"agree": 2, "disagree": 0}, "on_each_pair's_order": {"agree": 1, "disagree": 0}, "mean_difference": 0.115, "mean_absolute_difference_as_percent_of_the_mean_size": 6.1, "mean_absolute_difference_in_changes_between_members_as_percent_of_their_mean_size": 1.7}, "CCSD(T) against ωB97M-V": {"on_each_member's_sign": {"agree": 2, "disagree": 0}, "on_each_pair's_order": {"agree": 1, "disagree": 0}, "mean_difference": 0.005, "mean_absolute_difference_as_percent_of_the_mean_size": 1.3, "mean_absolute_difference_in_changes_between_members_as_percent_of_their_mean_size": 8.5}}}]}